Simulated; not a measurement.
{"formula": "La3IrO7", "space_group": "Cmcm", "property": "barrier to an ion's migration", "of": {"ion": "La", "charge": 3, "mechanism": "vacancy", "path": "the easiest"}, "method": {"name": "r²SCAN in a supercell, on paths from nudged elastic bands in the learned potential PET-OMat", "program": "The DFT code, with UPET 0.3.1 and ASE 3.30 for the paths"}, "notes": ["The barrier is the least energy, above the lowest form of one isolated vacancy, at which the hops that were found join into an endless path. The energy to make the vacancy, its binding to other defects, and zero-point motion are left out.", "The potential's own figures and the size corrections come from structures that the learned potential PET-OMat relaxed and DFT didn't. The potential was trained on PBE, and has no notion of charge.", "Each energy has its own size correction, for the strain between the defect and its periodic copies, which the potential finds in a cell of 264 atoms. By a sum over point charges, the charge's interaction with its copies makes the barrier too high by about 0.6 eV divided by the static permittivity, which wasn't calculated.", "PET-OMat takes no spins as input, and learned mostly from parallel ones.", "An element's sites are numbered in the order in which the structure lists them.", "The search follows a limited number of forms and hops, and can miss a lower path.", "Fixed settings of the search for hops, unless a run says otherwise: BFGS relaxes the defect's forms to 0.015 eV/Å or for 150 steps, whichever comes first. Each hop is first relaxed halfway along, in up to 5 of the roomiest ways past the atoms in between. Only hops that may bear on a barrier, and a few more, get a band, by one of those ways. Another way gets one only if its middle lies below that band's top, so a lower way can be missed. A band starts with 5 to 9 images between its ends, and has springs of 1 eV/Å² and the improved tangent. FIRE moves it to 0.3 eV/Å or for 25 steps, and then, with its top image climbing and looser limits for the others, to 0.04 eV/Å or for 80 steps. A band that passes a resting place is split there. A top image that hasn't settled is then moved on its own, by BFGS. A hop is given up if its ends relax to other places, if over 0.12 eV/Å is left on its top image, or if an atom jumps over 2.2 Å between images. In a larger cell BFGS relaxes each form and saddle to 0.01 eV/Å or for 110 steps, with a saddle kept from moving along its band. Any band still running 120 minutes into the search is stopped, and so is any relaxation at 180 minutes.", "Fixed settings of DFT's correction of a hop: it takes up to 10 quasi-Newton steps, which start from the potential's force constants and move no atom over 0.2 Å. They end once the next is predicted to change the energy by under 0.02 eV, or 0.06 after the last that is allowed, and that change is added. A saddle whose first forces reach 0.15 eV/Å (rms) is also tested by a step off it, if any step is left.", "The values leave out spin–orbit coupling.", "The remaining notes are on the crystal's structure and ground state.", "The ground state's band edges weren't searched for again with spin–orbit coupling, so its gap with that may be too wide. The ground state's two gaps alone don't show whether spin–orbit coupling has inverted the bands.", "The magnetic orders were compared without spin–orbit coupling, which is strong on Ir, and can change which is lowest.", "r²SCAN can choose the wrong magnetic order, or give one to a crystal that really has none."], "caution": "Some of these results are doubtful; see the notes after them.", "structure": {"cell": {"a": 11.26, "b": 7.448, "c": 7.61}, "sites": [["La", "4a", 0, 0, 0], ["La", "8g", 0.2209, 0.3153, 0.25], ["Ir", "4b", 0, 0.5, 0], ["O", "4c", 0, 0.4112, 0.25], ["O", "8g", 0.13, 0.0309, 0.25], ["O", "16h", 0.1249, 0.3198, 0.5418]], "relaxed_in": "r²SCAN", "starting_structure": "a calculated one from the Materials Project"}, "values": {"barrier_eV": 1.34, "path_crosses_the_crystal": "along b", "hops_calculated_in_DFT": [{"between": "La2 and La2", "length_Å": 3.78, "direction": "in the ab plane", "saddle_above_the_lowest_form_eV": 1.34}, {"between": "La2 and La2", "length_Å": 3.98, "saddle_above_the_lowest_form_eV": 1.62}], "energy_above_the_lowest_form_eV": {"La1": 0.0, "La2": 0.12}, "neighbours_of_the_moving_ion": {"at_the_limiting_saddle": "3 O at 2.16 to 2.33 Å, 3 more O at 2.58 to 2.76 Å and 2 Ir at 3.07 to 3.10 Å", "nearest_other_atom_there": "O at 3.44 Å", "nearest_O_there_had_they_not_moved": "1.93 to 2.02 Å", "nearest_O_when_it_is_on_its_lattice_site": "7 at 2.32 to 2.59 Å"}, "size_correction_in_the_barrier_eV": -0.14, "by_the_learned_potential_alone": {"barrier_eV": 1.21, "energies_along_the_limiting_hop_without_size_correction_eV": [0.0, 0.11, 0.59, 1.14, 1.36, 1.04, 0.44, 0.08, 0.0], "limiting_hop_bows_by_Å": 0.6}}, "ground_state": {"method": "r²SCAN", "program": "dft", "energy_above_hull_meV_per_atom": 0, "magnetic_order": "antiferromagnetic"}, "notes_on_the_results": {"notes": ["The supercell has 88 atoms and repeats every 10.2 Å, with the crystal's lattice held. The vacancy is made by removing La³⁺, against a uniform background charge, so no polaron goes with it. The crystal's gap is too narrow to tell whether the vacancy keeps that charge, or passes some of it to the bands.", "In PET-OMat the perfect supercell is slightly unstable: relaxed from small random shifts, its atoms end up to 0.26 Å from their sites, and its energy falls by 0.8 meV per atom, or 0.07 eV in all. The hops are those of the distorted supercell, with one of each kind standing for the rest.", "As the potential relaxes it, without DFT, the vacancy is lowest at La2. It is 0.06 eV higher at La1.", "The potential's figures are counted from its own lowest form, which it puts 0.06 eV below the one that is lowest in r²SCAN.", "The supercell's net moment is 0.0 μB with the vacancy at rest, and 0.0 at the saddle. Each was started from one pattern of spins, and other states of the spins or orbitals, which weren't searched, could shift the barrier.", "On the potential's vacancy and saddle, r²SCAN found forces of 0.21 eV/Å (rms). Relaxing them in r²SCAN moved atoms by up to 0.14 Å. That took 3 steps for the vacancy and 2 steps for the saddle.", "Of 7 candidate hops, the potential has a finished band for 5. With no correction for the cell's size, it has the limiting hop's top at 1.36 eV. The lowest hops that this calculation left to the potential are one from La1 to La1, of 3.80 Å along c, with its top at 1.88 eV; one from La1 to La2, of 3.92 Å, at 1.99 eV; one from La1 to La2, of 3.91 Å, at 2.54 eV. Those with no finished band include one from La2 to La2, of 4.70 Å in the bc plane, whose roughly relaxed middle lies at 3.67 eV.", "By the potential alone, on structures that it relaxed and with its size corrections, joining hops into one network in the bc plane takes 0.22 eV more than its own easiest path.", "No barrier is given for all three directions, since DFT didn't settle the saddle in 10 steps from the learned potential's structure.", "In the supercell the potential has 1.36 eV for the saddle that limits its own easiest path, and on the same structures, with no atom moved, a second potential, MACE-MPA-0, has 1.21 eV.", "The remaining notes are on the crystal's structure and ground state.", "Without a U, the gap in r²SCAN of a compound with moments on an open d shell can be several times too narrow.", "By the formula's charges, its Ir has four 5d electrons, and in an octahedron spin–orbit coupling usually leaves such an ion with no moment (J = 0). So the real crystal may well have no moments on Ir, and no order of them. In our tests K₂OsBr₆ and Ba₂YIrO₆ kept their moments even with the coupling, though both are really non-magnetic (Warzanowski et al., doi:10.1103/PhysRevB.108.125120, 2023; and Hammerath et al., arXiv:1707.06027, 2017)."]}, "run_times": {"this_property": ["The learned potential PET-OMat, relaxations and nudged elastic bands for a vacancy's hops, then single points of the smaller cell in MACE-MPA-0 (87 atoms, at least 5 paths, minima and saddles relaxed again with 263 atoms): 18 min on 16 vCPUs (AMD EPYC).", "The learned potential PET-OMat, finite-difference Hessian to precondition DFT's steps, 4 runs (87 atoms): 51 to 76 s each on 4 vCPUs (AMD EPYC), summing to 3.9 min.", "r²SCAN single point, 16 runs (87 atoms, 9 k-points, spin-polarised, charged cell): 60 s to 2.4 min each on 16 vCPUs (AMD EPYC), summing to 22 min.", "Together these used 11 vCPU-hours."]}}